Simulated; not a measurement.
{"formula": "Ca5Co2N6", "space_group": "C2/c", "property": "magnetic ordering temperature, exchange couplings and magnons", "method": {"name": "r²SCAN linear response, with a classical Monte Carlo", "program": "The DFT code and UppASD 6.0.2"}, "notes": ["The spins are turned slightly, with all the electrons free to relax, and the energy is mapped on E = −Σ J e·e over pairs of unit vectors, so a positive J favours parallel spins.", "The magnons are from linear spin-wave theory without anisotropy.", "The Curie–Weiss temperature is much rougher than an ordering temperature, and can have the wrong sign where couplings compete.", "A coupling's neighbours are the number of such pairs that an atom of its first site has, on average.", "With the same couplings, quantum spins S would have mean-field and Curie–Weiss temperatures (S + 1)/S times as large as these classical ones.", "An element's sites are numbered as they come in the structure.", "The remaining notes are on the crystal's structure and ground state.", "r²SCAN can choose the wrong magnetic order, or give one to a crystal that really has none."], "caution": "The crystal's structure or ground state is in some doubt; see the notes after the results.", "structure": {"cell": {"a": 9.979, "b": 6.065, "c": 12.632, "beta": 102.53}, "sites": [["Ca", "4e", 0, 0.133, 0.25], ["Ca", "8f", 0.0672, 0.2418, 1.0007], ["Ca", "8f", 0.158, 0.3928, 0.7247], ["Co", "8f", 0.2233, 0.3693, 0.427], ["N", "8f", 0.049, 0.4624, 0.3719], ["N", "8f", 0.1427, 0.0337, 0.6451], ["N", "8f", 0.2214, 0.0556, 0.4269]], "relaxed_in": "r²SCAN", "starting_structure": "a calculated one from the Materials Project"}, "values": {"neel_temperature_K": 97, "mean_field_temperature_K": 391, "curie_weiss_temperature_K": -601, "model_keeps_the_order": true, "magnon_bandwidth_meV": 51, "fastest_magnon_speed_km_per_s": 25, "slowest_magnon_speed_km_per_s": 6.5, "mean_spins_with_what_they_induce_μB": {"Co": 3.74}, "chief_couplings": [{"pair": "Co–Co", "distance_Å": 2.31, "neighbours": 1, "spins": "opposed", "J_meV": -73.9}, {"pair": "Co–Co", "distance_Å": 5.42, "neighbours": 1, "spins": "parallel", "J_meV": -5.4}, {"pair": "Co–Co", "distance_Å": 5.52, "neighbours": 2, "spins": "parallel", "J_meV": -2.8}, {"pair": "Co–Co", "distance_Å": 5.59, "neighbours": 1, "spins": "opposed", "J_meV": -24.2}, {"pair": "Co–Co", "distance_Å": 5.66, "neighbours": 1, "spins": "parallel", "J_meV": -13.9}, {"pair": "Co–Co", "distance_Å": 5.84, "neighbours": 2, "spins": "opposed", "J_meV": -7.3}, {"pair": "Co–Co", "distance_Å": 5.84, "neighbours": 2, "spins": "opposed", "J_meV": -2.9}]}, "ground_state": {"method": "r²SCAN", "program": "dft", "energy_above_hull_meV_per_atom": 83, "magnetic_order": "antiferromagnetic"}, "notes_on_the_results": {"notes": ["In this calculation it is an insulator, with a gap of 0.44 eV. That is judged on a k-mesh, between whose points so narrow a gap may close. The moments on N1 (0.38 μB) and N2 (0.35 μB) count as induced, and not as spins. Induced moments are by Hirshfeld's partitioning.", "All of one atom's couplings add up to: Co +101 meV. In such a sum each counts as positive where it favours this order. The model fades them out between 7 and 14 Å, and each sum is of the faded ones, though the chief couplings are given whole. In the model, parallel spins lie 128 meV per spin above this order, with the structure held.", "In the model this order is stable against every small turn, so no spiral, canting or other order lies lower.", "The response is on a k-mesh of 50 points, with a smearing of 0.05 eV.", "The remaining notes are on the crystal's structure and ground state.", "Without a U, the gap in r²SCAN of a compound with moments on an open d shell can be several times too narrow."]}, "run_times": {"this_property": ["r²SCAN single point (52 atoms, 24 k-points, spin-polarised, light settings): 16 s on 16 vCPUs (AMD EPYC).", "r²SCAN single point with exchange couplings (52 atoms, 50 k-points, spin-polarised): 5.4 min on 16 vCPUs (AMD EPYC).", "UppASD, classical Heisenberg Monte Carlo temperature scan with the model's ground state and spin waves (8 spins and 468 couplings per cell, supercells of some thousands of spins): 1.9 min on 2 vCPUs (AMD EPYC).", "Together these used 95 vCPU-minutes."]}}